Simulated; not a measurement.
{"property": "migration barrier of a dopant or an impurity", "host": "BN", "host_structure": "zinc-blende", "guest": "Ag", "defect": "interstitial Ag", "charge": 0, "unpaired_electrons": 1, "choice_of_charge": "A rough first look in r²SCAN tried the charges +2, +1 and 0. This one was taken as the lowest of those over part of the gap. It needn't be the stable one at a given Fermi level.", "definition": "The highest point of the lowest path that was found on which the guest can travel without end in at least one direction, counted from the defect's lowest form (a form is a relaxed local minimum), at a fixed charge and spin. As for diffusion in equilibrium, the path needn't pass through that form, though a guest that starts there has to get out of it first. The guest may take a host atom's site while that atom stays beside it (within 3.3 Å for the lowest form, unless the path has a lower one, and about 4.7 Å on the way, or 0.3 Å more in the larger cell). It leaves out the energy to form the defect, and any trapping at others.", "method": "Plane-wave PAW DFT in our DFT code, on the host's r²SCAN lattice, with the supercell fixed and all atoms free. Forms were relaxed from many starts and joined by climbing-image elastic bands, in r²SCAN at 420 eV, in 128 sites with one mean-value k-point. The search then went on from its low forms and hops in 432 sites with the Γ point. In all it took 147 relaxations and 127 bands in r²SCAN. r²SCAN's barrier is from single points on the deciding structures, at 520 eV with one mean-value k-point. HSE06's adds to each of those the change from r²SCAN to HSE06 in the 128-site cell, where both relaxed the forms and the bands. HSE06 had no search of its own. The number of unpaired electrons was held, and a path on which it changes could be lower. There is no zero-point, thermal, spin–orbit or added dispersion term.", "known_errors": "Against measured barriers of interstitials, r²SCAN missed 13 in covalent semiconductors, mostly silicon, by 0.11 eV on average (at worst 0.75 too low); 5 of H, Li and He in TiO₂, SnO₂ and In₂O₃ by 0.42 eV on average (at worst 1.15 too low); and 10 loosely measured ones, most in nitrides, by 0.43 eV on average (at worst 1.15 too low). HSE06 did about as well. None was of a halogen or in HfO₂, ZrO₂ or Al₂O₃, and a measured barrier can include trapping or be along a harder direction. The search can miss a lower form or path. A second one, with other random starts and twice the effort, moved 3 of 97 barriers by over 0.1 eV. VASP, on the same structures, came within 0.02 eV of 18 r²SCAN barriers of closed-shell defects in hosts with a gap, on average, and 0.11 at worst.", "migration_barrier_eV": {"r2SCAN": 2.86, "HSE06": 2.79}, "r2SCAN_barrier_is_for_travel": "in all three dimensions", "directions": {"about": "These are r²SCAN's as relaxed, and those by extent count from form A. Directions and planes are in the conventional cell, and stand for their equivalents, which together may span more dimensions than one path does. All but the lowest had a lighter search, and so are upper bounds.", "r2SCAN_barriers_by_extent_of_travel_eV": {"in all three dimensions": 2.83}}, "path": {"about": "Structures and energies here are r²SCAN's as relaxed, before the final single points, and energies count from form A. A letter stands for all of a form's copies by symmetry, and a hop may be taken either way. Up to five of the lowest forms are listed, with those on the path. Other atoms than those named may lie well off their sites.", "forms": {"A": {"r2SCAN_energy_eV": 0.0, "is": "Ag on a site of B, with a displaced B atom 2.1 Å from it. Nearest to the guest are 4 N at 1.93 to 1.98 Å and 1 B at 2.06 Å."}, "B": {"r2SCAN_energy_eV": 0.91, "is": "Ag on a site of B, with a displaced B atom 3.2 Å from it. Nearest to the guest are 4 N at 1.94 to 1.98 Å and 1 B at 2.04 Å."}, "C": {"r2SCAN_energy_eV": 1.0, "is": "Ag on a site of B, with a displaced B atom 1.9 Å from it. Nearest to the guest are 1 B at 1.91 Å and 4 N at 1.91 to 2.01 Å."}, "D": {"r2SCAN_energy_eV": 1.52, "is": "Ag 0.4 Å from a site of B, with a displaced B atom 1.9 Å from it. Nearest to the guest are 2 N at 1.85 to 1.90 Å, 1 B at 1.89 Å and 2 N at 2.10 Å."}, "E": {"r2SCAN_energy_eV": 2.37, "is": "Ag between the sites. Nearest to the guest are 3 N at 1.91 Å, 3 B at 1.91 to 1.92 Å, 1 N at 2.31 Å and 1 B at 2.38 Å."}}, "hops": [{"hop": 1, "between": ["A", "A"], "largest_moves": "Ag by 2.6 Å, B by 2.3 Å and B by 2.2 Å", "r2SCAN_energies_along_it_eV": [0.0, 0.99, 1.52, 1.97, 2.83, 2.61, 2.15, 1.52, 1.0, 0.0], "is_the_highest": true, "its_moments_or_occupations_change_on_the_way": true}], "a_sequence_of_hops_that_repeats": [1], "at_the_highest_saddle": "Nearest to the guest are 3 N at 1.86 to 1.97 Å, 3 B at 1.89 to 1.99 Å, 1 B at 2.28 Å and 1 N at 2.31 Å."}, "r2SCAN_as_relaxed_by_sites_in_the_supercell_eV": {"128": 2.72, "432": 2.83, "128, for the larger cell's form and saddle": 2.74}, "structures": {"about": "The cells are the host's r²SCAN ones. The atoms are those within 4.5 Å of the guest, in Å from it, as r²SCAN relaxed them. The saddle needn't lie beside the lowest form.", "space_group": "F-43m (216)", "conventional_cell_ang": [[3.61, 0.0, 0.0], [0.0, 3.61, 0.0], [0.0, 0.0, 3.61]], "supercell_ang": [[0.0, 10.829, 10.829], [10.829, 0.0, 10.829], [10.829, 10.829, 0.0]], "lowest_form": ["Ag 0.00 0.00 0.00", "N -0.92 1.44 0.91", "N 1.28 -1.16 0.94", "N -0.94 -1.16 -1.28", "N 1.20 1.02 -1.20", "B -1.35 -0.74 1.36", "B -1.72 0.71 1.71", "B 0.21 1.95 1.71", "B -1.71 1.96 -0.21", "B 2.01 -0.08 1.67", "B -1.68 -0.08 -2.01", "B 0.29 -1.99 1.69", "B -1.69 -1.99 -0.30", "B 1.99 1.80 -0.19", "B 0.19 1.80 -2.00", "B 2.01 -1.89 -0.13", "B 0.13 -1.89 -2.01", "B 1.97 -0.01 -1.98", "N 1.05 0.88 2.54", "N -2.55 0.88 -1.05", "N -2.60 -1.12 0.66", "N -0.67 -1.12 2.60", "N -0.73 -2.82 0.72", "N 1.09 2.74 0.74", "N -0.75 2.74 -1.10", "N 2.87 0.86 0.74", "N -0.75 0.86 -2.87", "N 1.06 -2.76 -1.06", "N 2.87 -0.94 -1.06", "N 1.05 -0.94 -2.87", "B 0.17 -0.05 3.45", "B -3.45 -0.04 -0.18", "B 0.17 3.61 -0.17", "B 0.17 -3.68 -0.18", "B 3.76 -0.04 -0.16", "B 0.16 -0.04 -3.77", "N -2.65 1.04 2.65", "N -0.73 2.80 2.64", "N -2.64 2.80 0.73", "N 1.11 -2.85 2.60", "N 2.91 -0.95 2.60", "N -2.61 -2.85 -1.11", "N -2.60 -0.95 -2.92", "N 2.90 2.71 -1.07", "N 1.06 2.71 -2.90", "N 2.92 -2.80 0.75", "N -0.75 -2.80 -2.92", "N 2.89 0.87 -2.90", "B -1.64 -1.91 3.48", "B -3.48 -1.91 1.64", "B -1.64 1.88 3.53", "B -3.54 1.88 1.63", "B -1.67 3.65 1.66", "B 1.97 1.78 3.46", "B -1.64 -3.69 1.64", "B -3.46 1.78 -1.97", "B 1.99 -1.87 3.47", "B -3.47 -1.87 -2.00", "B 1.99 3.61 1.65", "B -1.65 3.61 -1.99", "B 3.77 1.76 1.64", "B -1.65 1.76 -3.77", "N -0.75 0.88 4.34", "N -4.35 0.88 0.75"], "highest_saddle": ["Ag 0.00 0.00 0.00", "N 0.14 -0.71 -1.71", "B -0.50 -1.66 -0.74", "B 1.67 0.94 -0.02", "N 0.23 1.76 0.72", "N -1.80 -0.21 0.79", "B -0.83 0.61 1.71", "B 1.19 -1.27 1.48", "N 2.19 -0.37 0.63", "N 0.28 -2.27 0.50", "B -0.68 0.45 -2.27", "N -1.56 1.43 -1.22", "N 0.23 -0.34 2.43", "B -0.66 2.44 -0.30", "B -2.53 0.57 -0.28", "N 2.13 1.50 -1.29", "B 1.23 -1.37 -2.31", "N -1.64 -2.27 -1.32", "B 1.19 2.46 1.55", "B -2.52 -1.25 1.52", "B 2.99 -1.27 -0.35", "N 2.08 -2.20 -1.27", "N -1.62 1.53 2.49", "B 1.15 2.34 -2.14", "N 0.25 1.42 -3.05", "B 1.20 -3.13 -0.37", "B 3.01 0.58 1.51", "B -0.67 -3.09 1.45", "N 0.25 3.27 -1.24", "N 2.07 1.47 2.42", "N -1.63 -0.39 -3.12", "B 1.16 0.57 3.31", "B -2.50 -1.27 -2.18", "N -1.56 -2.16 2.37", "B -0.67 -1.27 3.30", "N -3.37 -0.37 -1.23", "N -1.59 3.30 0.59", "B 2.98 0.53 -2.16", "N 2.10 -0.38 -3.10", "B -2.50 2.39 1.49", "N -3.42 1.50 0.59", "N 2.05 -2.17 2.37", "B 2.99 2.38 -0.30", "N 0.27 -2.29 -3.18", "B -0.65 -3.16 -2.25", "N 2.09 3.32 0.59", "B -2.49 -3.10 -0.34", "B -2.46 2.34 -2.13", "N -3.37 -2.17 0.57", "N 3.87 -0.36 -1.24", "N 0.25 3.32 2.44", "B 1.16 0.52 -3.96", "B -0.66 2.40 3.33", "N 0.26 -4.01 -1.28", "N -3.42 -0.35 2.43", "B -2.52 0.56 3.33", "N 3.92 1.46 0.59", "B -0.66 -1.31 -4.00", "N -1.57 -3.98 0.56", "B 1.16 4.18 -0.32", "N 0.24 1.46 4.20", "B -4.27 -1.26 -0.33", "N 3.87 -2.18 0.56", "B -0.66 4.18 1.49", "N -1.57 -0.35 4.19"]}, "warnings_in_any_run_including_those_set_aside": {"cutoff_below_recommended": "The cutoff of 420 eV is below the recommended 500 eV.", "lost_moment": "An atom or the cell lost its initial magnetic moment.", "changed_spin": "The magnetic moment of an atom or the cell changed by 0.1 Bohr magnetons between two SCF runs.", "changed_order": "The magnetic order differs from the initial order or from that of an earlier SCF run.", "neb_electronic_states": "The barrier may be based on energies from two different electronic states.", "neb_end_point": "The first end point is at least 0.899 eV higher than another geometry on the same side of the energy maximum, so the barrier from this end point is underestimated."}, "run_times": ["a first look at one charge, with several r²SCAN relaxations side by side, in our DFT code (129 atoms): 213 s on 16 vCPUs (AMD EPYC).", "a stretch of the search, which is many r²SCAN relaxations and elastic bands, in our DFT code, 9 runs (129 to 433 atoms): 705 to 9,536 s each on 16 vCPUs (AMD EPYC).", "r²SCAN single point, in our DFT code, 2 runs (129 atoms): 14 to 21 s each on 16 vCPUs (AMD EPYC).", "r²SCAN single point, at the higher cutoff and on the finer mesh, in our DFT code, 3 runs (433 atoms): 117 to 124 s each on 16 vCPUs (AMD EPYC).", "relaxations in r²SCAN and then in HSE06, in our DFT code (129 atoms): 150 s on 16 vCPUs (AMD EPYC).", "elastic bands in r²SCAN and then in HSE06, with their ends' relaxations, in our DFT code, 2 runs (129 atoms): 2,187 to 4,460 s each on 16 vCPUs (AMD EPYC).", "HSE06 single point, in our DFT code (129 atoms): 68 s on 16 vCPUs (AMD EPYC)."]}